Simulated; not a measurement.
{"property": "hyperfine couplings of a paramagnetic defect, as ESR and ENDOR would see them", "host": "zinc-blende GaP", "formula": "GaP", "defect": "a vacancy of Ga next to a vacancy of P", "symbol": "v_Ga–v_P", "charge": -1, "spin_S": "1/2", "method": "Every coupling is calculated by DFT, and not measured, in the plane-wave PAW program VASP 6.6.1 (a patched build), with the tensors as in Szász, Hornos, Marsman and Gali (Phys. Rev. B 88, 075202). Each is under its method's name: the screened hybrid HSE06; DD-PBE0, an unscreened hybrid with a share of 1/ε∞ = 0.107 of exact exchange (with ε∞ from r²SCAN in our DFT code); the meta-GGA r²SCAN; or the GGA PBEsol. With less exact exchange a trapped carrier tends to spread further. The cell has 216 sites, on r²SCAN's lattice from our DFT code, with one mean-value k-point, a cutoff of 280 eV and the PAW files Ga_GW and P_GW. The starting structure and the spin came from an earlier search over sites, shapes and spins, in r²SCAN and HSE06 in our DFT code. HSE06 relaxed it at that spin, aiming at forces under 0.05 eV/Å. Each method was then made self-consistent at that one structure and spin, from HSE06's orbitals. To show the one k-point's error, which is probably smaller in the hybrids, PBEsol was also run on a 2×2×2 Monkhorst–Pack mesh. It leaves out the frozen core's polarisation at Ga and P. No quadrupole coupling is given for Ga, as the field gradient there depends too much on the PAW file or on spin–orbit coupling. The calculation is scalar-relativistic, with no spin–orbit coupling, and so has no g shift and no orbital term. It has no vibrations either. Nuclear spins, moments and abundances are from EasySpin's table, after Stone (IAEA INDC(NDS)-0658 and 0650).", "lab_check": "For nuclei other than transition-metal guests' own, the method passed its check against 73 measured couplings of 45 centres: HSE06's median error in a coupling's size was 7%, with 65 within 30%. DD-PBE0's was 7%, r²SCAN's 10% and PBEsol's 19%. HSE06's median error in 16 measured quadrupole couplings' sizes was 8%, and 58 of 71 centres had the point group of their source's model. Signs weren't checked, and many of the measured values were read from abstracts or from others' tables. Another 8 measured centres have no finished calculation.", "known_error": "In tests in HSE06 on a few centres, the largest coupling of the atom with the most spin changed by up to 7% in a cell twice as large (5 centres, in SiC, AlN, Si₃N₄ and HfO₂), by up to 3% with a higher cutoff and finer grids (9 centres), and by under 1% when relaxed further (10). In the first two of those tests, weaker couplings changed by up to 11% and 6%. All of those were at the Γ point. For five more centres in smaller cells of InGaZnO₄, In₂O₃ and ZnO, three of them at a mean-value point, the higher cutoff and finer grids changed none by over 4%. In narrower gaps the spin reaches further, and the errors are larger: for Se⁺ in Si, in PBEsol, 512 sites on a mesh changed the nearest Si's coupling by about 20%, and a weaker one by over a factor of two. Each PAW file was tested on a few small radicals or free ions, against all-electron X2C in PySCF in the same functional, with the coupling's operator by our own code. Each isotope below has VASP's error in a for the worst test with s-like spin, and for the worst with pure p or d spin, whose a comes from polarisation alone, where there was such a test. Those errors are percentages of the all-electron HSE06 value, and a positive one lies on the side away from zero. With p or d spin, much of r²SCAN's and PBEsol's difference from HSE06 in a is this error in the core's treatment, so b and the atoms' spins compare the functionals more fairly. The field gradients weren't tested in that way. Quadrupole couplings of B, Zn, Ga, Ge and In may be somewhat off. Searching 61 defects again, with three times the random moves, found a lower state at 7 of their 183 stable charges (4%).", "definitions": "Couplings are for H = S·A·I, with the state's whole spin S, and include the sign of the isotope's magnetic moment. The isotropic part a is the contact term. The axial part b is half of the dipolar principal value of largest size, so an axial tensor has a + 2b along its axis and a − b across it. At g = 2, 28.0 MHz splits a line by 1 mT. Vzz is the electric field gradient's principal value of largest size, and η is |Vxx − Vyy|/|Vzz|. In the methods other than HSE06, b and Vzz are from the principal values whose axes lie nearest to HSE06's. An atom's spin is the net spin, in electrons, of all the space that is nearer to it than to any other atom, so a vacancy's is shared among its neighbours. The parts by angular momentum are those within its PAW sphere, which misses much of a diffuse orbital and can take in some of a neighbour's. Places are in Å from the defect's middle. They and the axes are in the Cartesian frame of the primitive cell below. A small v is a vacancy.", "notes": ["In the search this charge was never the lowest, at any Fermi level in the gap, so it would be seen only out of equilibrium, as after light or irradiation."], "structure_in_HSE06": {"in_words": "A 4-fold site of P is empty. A 4-fold site of Ga is empty. The two empty sites are 2.36 Å apart.", "atoms_as_element_x_y_z_spin": ["P -0.55 1.90 -1.90 0.01", "P 1.89 1.90 0.55 0.00", "P 1.89 -0.55 -1.90 0.00", "Ga -2.14 -2.12 -0.77 0.25", "Ga -2.14 0.78 2.12 0.25", "Ga 0.85 -2.20 2.20 0.15"]}, "spin_on_all_atoms_by_element": {"HSE06": {"Ga": 0.75, "P": 0.25}, "DD-PBE0": {"Ga": 0.73, "P": 0.27}, "r²SCAN": {"Ga": 0.73, "P": 0.27}, "PBEsol": {"Ga": 0.71, "P": 0.29}, "PBEsol on the mesh": {"Ga": 0.71, "P": 0.29}}, "isotopes": {"⁶⁹Ga": {"I": "3/2", "γ/2π_MHz/T": 10.248, "Q_barn": 0.171, "natural_abundance_percent": 60.108, "tests_on_radicals": {"with s-like spin": {"all_electron_a_in_HSE06_MHz": 1783, "VASP's_error_percent": {"HSE06": 1, "r²SCAN": -4, "PBEsol": 1}}, "with pure p spin": {"all_electron_a_in_HSE06_MHz": -310, "VASP's_error_percent": {"HSE06": 6, "r²SCAN": 39, "PBEsol": 2}}, "VASP's_error_in_b_in_HSE06_percent": 3}}, "³¹P": {"I": "1/2", "γ/2π_MHz/T": 17.251, "natural_abundance_percent": 100.0, "tests_on_radicals": {"with s-like spin": {"all_electron_a_in_HSE06_MHz": 1159, "VASP's_error_percent": {"HSE06": 2, "r²SCAN": -4, "PBEsol": 3}}, "with pure p spin": {"all_electron_a_in_HSE06_MHz": 131, "VASP's_error_percent": {"HSE06": 14, "r²SCAN": -21, "PBEsol": 31}}, "VASP's_error_in_b_in_HSE06_percent": -1}}}, "about_the_shells": "No symmetry was imposed on the runs. The approximate point group has those of the crystal's operations that keep the nearby atoms within 0.07 Å (0.2 Å in a flexible network, if its bonds match), and the main spins and their couplings within 15%, in HSE06 or on a mesh if one was run. Spins and tensors are averaged over it, since the supercell and its k-point often have less symmetry than the defect. Where they split like nuclei by more than that, the group found is too low. A shell is the nuclei of one element that lie about as far from the defect's middle and whose principal values match within about 5% of the largest, by symmetry or by chance. Its values are their mean, and its place, neighbours and axis are those of one of them. Only the defect's own atoms, those with the most spin and the most strongly coupled are given, and none that lies nearly as close to the defect's image in the next cell. The values are for one frozen structure, whose spin can be gathered on fewer atoms than ESR finds. A real centre that hops or tunnels between like distortions shows their average, and one on another of the host's sites may differ.", "approximate_point_group": "Cs", "shells": [{"nucleus": "⁶⁹Ga", "count": 2, "role": "the one with the most spin in HSE06", "place_Å": "-2.14 -2.12 -0.77", "neighbours": "3 P at 2.33 to 2.34 Å", "spin_on_each_atom": {"HSE06": 0.25, "DD-PBE0": 0.237, "r²SCAN": 0.243, "PBEsol": 0.221, "PBEsol on the mesh": 0.22}, "spin_in_its_sphere_in_HSE06": {"s": 0.018, "p": 0.109, "d": 0.002}, "isotropic_a_MHz": {"HSE06": 249, "DD-PBE0": 230, "r²SCAN": 247, "PBEsol": 202, "PBEsol on the mesh": 195}, "axial_b_MHz": {"HSE06": 44.5, "DD-PBE0": 43.8, "r²SCAN": 45.8, "PBEsol": 41.4, "PBEsol on the mesh": 41.2}, "principal_values_in_HSE06_MHz": [338, 205, 204], "axis_of_b_in_HSE06": "0.58 0.56 0.60"}, {"nucleus": "⁶⁹Ga", "count": 1, "place_Å": "0.85 -2.20 2.20", "from_the_nearest_atom_with_the_most_spin_Å": 4.21, "neighbours": "3 P at 2.31 to 2.32 Å", "spin_on_each_atom": {"HSE06": 0.153, "DD-PBE0": 0.151, "r²SCAN": 0.149, "PBEsol": 0.149, "PBEsol on the mesh": 0.155}, "spin_in_its_sphere_in_HSE06": {"s": 0.005, "p": 0.062, "d": 0.002}, "isotropic_a_MHz": {"HSE06": 57.7, "DD-PBE0": 54.8, "r²SCAN": 61.0, "PBEsol": 48.7, "PBEsol on the mesh": 63.4}, "axial_b_MHz": {"HSE06": 25.5, "DD-PBE0": 26.5, "r²SCAN": 26.6, "PBEsol": 27.2, "PBEsol on the mesh": 28.3}, "principal_values_in_HSE06_MHz": [109, 32.6, 31.9], "axis_of_b_in_HSE06": "0.58 -0.57 0.57"}, {"nucleus": "⁶⁹Ga", "count": 2, "place_Å": "-4.78 -4.78 -0.69", "from_the_nearest_atom_with_the_most_spin_Å": 3.75, "neighbours": "4 P at 2.36 to 2.38 Å", "spin_on_each_atom": {"HSE06": 0.011, "DD-PBE0": 0.011, "r²SCAN": 0.011, "PBEsol": 0.011, "PBEsol on the mesh": 0.011}, "spin_in_its_sphere_in_HSE06": {"s": 0.003, "p": 0.005, "d": 0.002}, "isotropic_a_MHz": {"HSE06": 44.6, "DD-PBE0": 43.5, "r²SCAN": 42.0, "PBEsol": 42.2, "PBEsol on the mesh": 37.4}, "axial_b_MHz": {"HSE06": 2.77, "DD-PBE0": 2.69, "r²SCAN": 2.9, "PBEsol": 2.47, "PBEsol on the mesh": 2.47}, "principal_values_in_HSE06_MHz": [50.1, 42.3, 41.3], "axis_of_b_in_HSE06": "0.46 0.41 0.79"}, {"nucleus": "⁶⁹Ga", "count": 2, "place_Å": "-2.04 -4.75 -3.40", "from_the_nearest_atom_with_the_most_spin_Å": 3.73, "neighbours": "4 P at 2.36 to 2.38 Å", "spin_on_each_atom": {"HSE06": 0.008, "DD-PBE0": 0.009, "r²SCAN": 0.008, "PBEsol": 0.009, "PBEsol on the mesh": 0.008}, "spin_in_its_sphere_in_HSE06": {"s": 0.003, "p": 0.004, "d": 0.001}, "isotropic_a_MHz": {"HSE06": 40.8, "DD-PBE0": 41.2, "r²SCAN": 40.4, "PBEsol": 41.5, "PBEsol on the mesh": 33.7}, "axial_b_MHz": {"HSE06": 1.99, "DD-PBE0": 2.02, "r²SCAN": 2.18, "PBEsol": 1.97, "PBEsol on the mesh": 1.86}, "principal_values_in_HSE06_MHz": [44.8, 39.2, 38.4], "axis_of_b_in_HSE06": "0.83 0.36 0.42"}, {"nucleus": "³¹P", "count": 2, "place_Å": "-3.41 -0.70 3.41", "from_the_nearest_atom_with_the_most_spin_Å": 2.33, "neighbours": "4 Ga at 2.33 to 2.38 Å", "spin_on_each_atom": {"HSE06": 0.031, "DD-PBE0": 0.031, "r²SCAN": 0.031, "PBEsol": 0.031, "PBEsol on the mesh": 0.031}, "spin_in_its_sphere_in_HSE06": {"s": 0.001, "p": 0.011, "d": 0.002}, "isotropic_a_MHz": {"HSE06": 25.9, "DD-PBE0": 21.9, "r²SCAN": 31.4, "PBEsol": 18.0, "PBEsol on the mesh": 16.0}, "axial_b_MHz": {"HSE06": 9.25, "DD-PBE0": 9.47, "r²SCAN": 9.75, "PBEsol": 9.03, "PBEsol on the mesh": 9.37}, "principal_values_in_HSE06_MHz": [44.4, 17.7, 15.5], "axis_of_b_in_HSE06": "0.65 0.40 -0.65"}, {"nucleus": "⁶⁹Ga", "count": 2, "place_Å": "-4.76 3.40 2.03", "from_the_nearest_atom_with_the_most_spin_Å": 3.71, "neighbours": "4 P at 2.36 to 2.38 Å", "spin_on_each_atom": {"HSE06": 0.008, "DD-PBE0": 0.008, "r²SCAN": 0.008, "PBEsol": 0.008, "PBEsol on the mesh": 0.009}, "spin_in_its_sphere_in_HSE06": {"s": 0.002, "p": 0.004, "d": 0.002}, "isotropic_a_MHz": {"HSE06": 29.5, "DD-PBE0": 28.3, "r²SCAN": 28.5, "PBEsol": 26.4, "PBEsol on the mesh": 33.5}, "axial_b_MHz": {"HSE06": 2.09, "DD-PBE0": 2.12, "r²SCAN": 2.26, "PBEsol": 2.06, "PBEsol on the mesh": 2.01}, "principal_values_in_HSE06_MHz": [33.7, 27.7, 27.2], "axis_of_b_in_HSE06": "-0.50 0.49 0.71"}, {"nucleus": "³¹P", "count": 2, "place_Å": "-6.14 -0.68 6.13", "from_the_nearest_atom_with_the_most_spin_Å": 5.84, "neighbours": "4 Ga at 2.36 to 2.37 Å", "spin_on_each_atom": {"HSE06": 0.008, "DD-PBE0": 0.009, "r²SCAN": 0.009, "PBEsol": 0.009, "PBEsol on the mesh": 0.01}, "spin_in_its_sphere_in_HSE06": {"s": 0.001, "p": 0.004}, "isotropic_a_MHz": {"HSE06": 23.5, "DD-PBE0": 23.6, "r²SCAN": 24.9, "PBEsol": 25.0, "PBEsol on the mesh": 22.3}, "axial_b_MHz": {"HSE06": 2.6, "DD-PBE0": 2.79, "r²SCAN": 2.92, "PBEsol": 2.95, "PBEsol on the mesh": 3.33}, "principal_values_in_HSE06_MHz": [28.7, 21.1, 20.7], "axis_of_b_in_HSE06": "-0.61 -0.45 0.65"}, {"nucleus": "⁶⁹Ga", "count": 1, "place_Å": "0.69 -4.78 4.78", "from_the_nearest_atom_with_the_most_spin_Å": 6.78, "neighbours": "4 P at 2.36 to 2.39 Å", "spin_on_each_atom": {"HSE06": 0.006, "DD-PBE0": 0.007, "r²SCAN": 0.006, "PBEsol": 0.007, "PBEsol on the mesh": 0.008}, "spin_in_its_sphere_in_HSE06": {"s": 0.001, "p": 0.003, "d": 0.002}, "isotropic_a_MHz": {"PBEsol": 18.8, "PBEsol on the mesh": 26.8}, "axial_b_MHz": {"HSE06": 1.76, "DD-PBE0": 1.77, "r²SCAN": 1.91, "PBEsol": 1.7, "PBEsol on the mesh": 1.7}, "principal_values_in_HSE06_MHz": [22.9, 17.9, 17.4], "axis_of_b_in_HSE06": "0.75 -0.47 0.47"}], "agreement_between_methods": {"about": "Each is against HSE06. The overlap is 1 − Σ|s − s′|/Σ(|s| + |s′|) over all atoms, and is 1 where their spins are the same. The counts and the mean are over the shells above that have a principal value of 5 MHz or more in HSE06, and the mean is of the changes' sizes, in the principal value whose axis lies nearest to that of HSE06's largest.", "DD-PBE0": {"overlap_of_the_atoms'_spins": 0.97, "shells_with_the_same_sign_of_a": "8 of 8", "same_strongest_shell": true, "mean_change_in_the_largest_principal_value_percent": 3}, "r²SCAN": {"overlap_of_the_atoms'_spins": 0.98, "shells_with_the_same_sign_of_a": "8 of 8", "same_strongest_shell": true, "mean_change_in_the_largest_principal_value_percent": 5}, "PBEsol": {"overlap_of_the_atoms'_spins": 0.94, "shells_with_the_same_sign_of_a": "8 of 8", "same_strongest_shell": true, "mean_change_in_the_largest_principal_value_percent": 8}}, "host_crystal": {"space_group": "F-43m", "primitive_cell_Å": ["2.7260 -2.7260 0.0000", "-2.7260 0.0000 -2.7260", "2.7260 2.7260 0.0000"], "supercell_matrix": [[-3, -6, -3], [-3, 0, 3], [-3, 0, -3]], "nearest_image_Å": 16.4}, "run_times": ["a rough start in PBEsol or PBEsol+U, an HSE06 relaxation, and the couplings in HSE06 and then in the three other methods, and in PBEsol on a mesh, in VASP (214 atoms): 4,967 s on 32 vCPUs (AMD EPYC)."]}